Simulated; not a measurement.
{"formula": "C11H9F3RuS", "space_group": "P-1", "property": "electric field gradients and quadrupole couplings", "method": {"name": "r²SCAN+rVV10", "program": "dft", "known_error": "In our tests on 74 crystals, 83 quadrupole couplings of various elements lay typically 10% from the measured ones, and within 25% four times in five, though small ones can be far off."}, "notes": ["The gradients are for atoms at rest. Vzz is the tensor's principal value of largest size. A coupling is the size of eQVzz/h, for the isotope's tabulated quadrupole moment Q (Stone, IAEA, INDC(NDS)-0833, 2021). A site's number counts its element's sites in the structure's order.", "Our tests had no ²H. Where water or a CH₃, NH₃ or NH₄ group turns, a measured coupling is an average, and can be far smaller.", "The remaining notes are on the crystal's structure and ground state.", "In a crystal of molecules, the gap in r²SCAN+rVV10 was typically 35 to 45% narrower than by G₀W₀ in our tests."], "caution": "Some of these results are doubtful; see the notes after them.", "structure": {"cell": {"a": 5.567, "b": 9.761, "c": 10.079, "alpha": 87.66, "beta": 87.76, "gamma": 75.1}, "sites": [["Ru", "2i", 0.0576, 0.293, 0.1922], ["C", "2i", 0.0985, 0.4781, 0.7972], ["C", "2i", 0.0975, 0.5406, 0.6666], ["C", "2i", 0.0783, 0.1682, 0.0134], ["C", "2i", 0.138, 0.8729, 0.7939], ["C", "2i", 0.1637, 0.8113, 0.9251], ["C", "2i", 0.1232, 0.0678, 0.2253], ["C", "2i", 0.1542, 0.3931, 0.3649], ["C", "2i", 0.1531, 0.4947, 0.1537], ["C", "2i", 0.2466, 0.8099, 0.3492], ["C", "2i", 0.2562, 0.0938, 0.1059], ["C", "2i", 0.3096, 0.4152, 0.2541], ["H", "2i", 0.1176, 0.202, 0.9133], ["H", "2i", 0.2607, 0.4193, 0.8491], ["H", "2i", 0.2584, 0.5382, 0.6027], ["H", "2i", 0.215, 0.3354, 0.4563], ["H", "2i", 0.2122, 0.5305, 0.058], ["H", "2i", 0.2855, 0.8777, 0.7222], ["H", "2i", 0.3375, 0.7589, 0.9705], ["H", "2i", 0.4555, 0.0607, 0.0917], ["H", "2i", 0.5098, 0.3781, 0.2468], ["S", "2i", 0.2625, 0.9903, 0.3721], ["F", "2i", 0.0134, 0.796, 0.3451], ["F", "2i", 0.3573, 0.7285, 0.4517], ["F", "2i", 0.3638, 0.755, 0.2365]], "relaxed_in": "r²SCAN+rVV10", "starting_structure": "a measured one from the Crystallography Open Database"}, "values": {"sites": {"Ru": {"Vzz_1e21_V_per_m2": 11.4, "asymmetry": 0.17, "isotope": "101Ru", "quadrupole_coupling_size_MHz": 127, "highest_NQR_line_MHz": 37.9}, "C1": {"Vzz_1e21_V_per_m2": 2.2, "asymmetry": 0.23}, "C2": {"Vzz_1e21_V_per_m2": 2.33, "asymmetry": 0.26}, "C3": {"Vzz_1e21_V_per_m2": 2.27, "asymmetry": 0.28}, "C4": {"Vzz_1e21_V_per_m2": 2.02, "asymmetry": 0.46}, "C5": {"Vzz_1e21_V_per_m2": 2.16, "asymmetry": 0.25}, "C6": {"Vzz_1e21_V_per_m2": -1.59, "asymmetry": 0.85}, "C7": {"Vzz_1e21_V_per_m2": 2.39, "asymmetry": 0.27}, "C8": {"Vzz_1e21_V_per_m2": 2.23, "asymmetry": 0.28}, "C9": {"Vzz_1e21_V_per_m2": -3.19, "asymmetry": 0.09}, "C10": {"Vzz_1e21_V_per_m2": 2.1, "asymmetry": 0.42}, "C11": {"Vzz_1e21_V_per_m2": 2.35, "asymmetry": 0.37}, "H1": {"Vzz_1e21_V_per_m2": 2.94, "asymmetry": 0.05, "isotope": "2H", "quadrupole_coupling_size_MHz": 0.203, "highest_NQR_line_MHz": 0.155}, "H2": {"Vzz_1e21_V_per_m2": 3.0, "asymmetry": 0.05, "isotope": "2H", "quadrupole_coupling_size_MHz": 0.207, "highest_NQR_line_MHz": 0.158}, "H3": {"Vzz_1e21_V_per_m2": 2.98, "asymmetry": 0.05, "isotope": "2H", "quadrupole_coupling_size_MHz": 0.206, "highest_NQR_line_MHz": 0.157}, "H4": {"Vzz_1e21_V_per_m2": 2.96, "asymmetry": 0.05, "isotope": "2H", "quadrupole_coupling_size_MHz": 0.205, "highest_NQR_line_MHz": 0.156}, "H5": {"Vzz_1e21_V_per_m2": 2.94, "asymmetry": 0.05, "isotope": "2H", "quadrupole_coupling_size_MHz": 0.203, "highest_NQR_line_MHz": 0.155}, "H6": {"Vzz_1e21_V_per_m2": 2.93, "asymmetry": 0.06, "isotope": "2H", "quadrupole_coupling_size_MHz": 0.203, "highest_NQR_line_MHz": 0.155}, "H7": {"Vzz_1e21_V_per_m2": 2.96, "asymmetry": 0.05, "isotope": "2H", "quadrupole_coupling_size_MHz": 0.204, "highest_NQR_line_MHz": 0.156}, "H8": {"Vzz_1e21_V_per_m2": 2.96, "asymmetry": 0.06, "isotope": "2H", "quadrupole_coupling_size_MHz": 0.204, "highest_NQR_line_MHz": 0.156}, "H9": {"Vzz_1e21_V_per_m2": 2.88, "asymmetry": 0.05, "isotope": "2H", "quadrupole_coupling_size_MHz": 0.199, "highest_NQR_line_MHz": 0.151}, "S": {"Vzz_1e21_V_per_m2": -28.8, "asymmetry": 0.64, "Vzz_axis": "at 89° to its shortest bond (to C)", "isotope": "33S", "quadrupole_coupling_size_MHz": 48.4, "highest_NQR_line_MHz": 25.8}, "F1": {"Vzz_1e21_V_per_m2": 27.6, "asymmetry": 0.06}, "F2": {"Vzz_1e21_V_per_m2": 27.4, "asymmetry": 0.01}, "F3": {"Vzz_1e21_V_per_m2": 27.5, "asymmetry": 0.05}}}, "ground_state": {"method": "r²SCAN+rVV10", "program": "dft", "energy_above_hull_meV_per_atom": 289, "magnetic_order": "none"}, "notes_on_the_results": {"notes": ["By Löwdin's projections, S's p orbital along the axis of Vzz holds 1.88 electrons, and the two across it 1.11 each on average. These counts move charge from anions to cations, so they compare only between sites with like neighbours, and to about 0.03 electron. In our tests such counts followed large changes of a gradient, but not always those of about 10%.", "Where the asymmetry is near 1, Vzz's sign and axis say little.", "The remaining notes are on the crystal's structure and ground state.", "Its volume ends 6% smaller than in the measured structure from which it began. The calculation leaves out thermal and zero-point expansion."]}, "run_times": {"this_property": ["r²SCAN+rVV10 single point with electric field gradients (50 atoms, 84 k-points): 24 s on 16 vCPUs (AMD EPYC).", "r²SCAN+rVV10 single point (50 atoms, 84 k-points): 46 s on 16 vCPUs (AMD EPYC).", "Together these used 19 vCPU-minutes."]}}